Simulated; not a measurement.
{"formula": "CsSrF3", "space_group": "Pm-3m", "property": "elastic stiffness", "method": {"name": "r²SCAN, from the stresses under strains of about 1% with the atoms relaxed, at 0 K", "program": "dft", "known_error": "In our tests of r²SCAN on semiconductors and insulators without moments, the bulk modulus was typically 6% from the measured one (167 crystals), and the shear modulus 4%, mostly too high (57)."}, "notes": ["The constants are the independent ones, in Voigt's notation.", "The first three moduli are a polycrystal's, as Hill's means of Reuss's and Voigt's bounds, and they give the sound speeds and the Debye temperature. The hydrostatic bulk modulus is a single crystal's, in the limit of zero pressure. The minimum conductivity is Cahill's estimate of what vibrations alone would carry in the same solid fully disordered, at high temperature, and isn't the crystal's.", "An elastically stable crystal can still have unstable vibrations.", "The remaining notes are on the crystal's structure and ground state.", "The gap of a halide in r²SCAN is typically 25 to 35% too narrow, by our tests."], "values": {"bulk_modulus_GPa": 45.0, "shear_modulus_GPa": 22.0, "young_modulus_GPa": 56.7, "poisson_ratio": 0.29, "elastically_stable": true, "elastic_constants_GPa": {"C11": 99.5, "C12": 17.8, "C44": 14.1}, "density_g_per_cm3": 4.26, "hydrostatic_bulk_modulus_GPa": 45.0, "bulk_modulus_bounds_GPa": [45.0, 45.0], "shear_modulus_bounds_GPa": [19.2, 24.8], "universal_anisotropy_index": 1.5, "bulk_over_shear_modulus": 2.05, "young_moduli_along_x_y_z_GPa": [94.1, 94.1, 94.1], "linear_compressibilities_along_x_y_z_per_TPa": [7.4, 7.4, 7.4], "longitudinal_sound_speed_km_per_s": 4.17, "transverse_sound_speed_km_per_s": 2.27, "mean_sound_speed_km_per_s": 2.53, "debye_temperature_K": 271, "minimum_lattice_thermal_conductivity_W_per_m_K": 0.62}, "structure": {"cell": {"a": 4.763}, "sites": [["Cs", "1a", 0, 0, 0], ["Sr", "1b", 0.5, 0.5, 0.5], ["F", "3c", 0, 0.5, 0.5]], "relaxed_in": "r²SCAN", "starting_structure": "a calculated one from the Materials Project"}, "ground_state": {"method": "r²SCAN", "program": "dft", "energy_above_hull_meV_per_atom": 18, "magnetic_order": "none"}, "run_times": {"this_property": ["r²SCAN relaxation in a fixed cell for the elastic constants, 2 runs (5 atoms, 256 k-points, 1 step): 9 s each on 4 vCPUs (AMD EPYC)."]}}